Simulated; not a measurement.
{"formula": "YFeO3", "space_group": "P6_3cm", "property": "magnetic ordering temperature, exchange couplings and magnons", "method": {"name": "r²SCAN linear response, with a classical Monte Carlo", "program": "The DFT code and UppASD 6.0.2"}, "notes": ["These values belong to the calculated collinear order, which may well not be the real one, and another order would have others.", "The spins are turned slightly, with all the electrons free to relax, and the energy is mapped on E = −Σ J e·e over pairs of unit vectors, so a positive J favours parallel spins.", "The response leaves out the U with which the crystal was relaxed.", "The model leaves out anisotropy, which can hold a collinear order against a small gain.", "The Curie–Weiss temperature is much rougher than an ordering temperature, and can have the wrong sign where couplings compete.", "A coupling's neighbours are the number of such pairs that an atom of its first site has, on average.", "With the same couplings, quantum spins S would have mean-field and Curie–Weiss temperatures (S + 1)/S times as large as these classical ones.", "An element's sites are numbered as they come in the structure.", "The remaining notes are on the crystal's structure and ground state.", "In our tests on oxides, the gap in r²SCAN with a U missed measured ones by 0.5 eV on average, and was about as often too wide as too narrow.", "r²SCAN+U can choose the wrong magnetic order, or give one to a crystal that really has none."], "caution": "Some of these results are doubtful; see the notes after them.", "structure": {"cell": {"a": 6.075, "c": 11.754}, "sites": [["Y", "2a", 0, 0, 0], ["Y", "4b", "1/3", "2/3", 0.0425], ["Fe", "6c", 0.3341, 0, 0.2753], ["O", "2a", 0, 0, 0.2974], ["O", "4b", "1/3", "2/3", 0.2571], ["O", "6c", 0.3065, 0, 0.1114], ["O", "6c", 0.3597, 0, 0.4381]], "relaxed_in": "r²SCAN+U (U = 2.5 eV on Fe)", "starting_structure": "a calculated one from the Materials Project"}, "values": {"neel_temperature_K": null, "mean_field_temperature_K": null, "curie_weiss_temperature_K": -920, "model_keeps_the_order": false, "magnon_bandwidth_meV": null, "mean_spins_with_what_they_induce_μB": {"Fe": 4.77}, "chief_couplings": [{"pair": "Fe–Fe", "distance_Å": 3.51, "neighbours": 6, "spins": "67% opposed", "J_meV": {"from": -42.5, "to": -26.1}}, {"pair": "Fe–Fe", "distance_Å": 6.08, "neighbours": 4, "spins": "opposed", "J_meV": -1.5}, {"pair": "Fe–Fe", "distance_Å": 6.08, "neighbours": 2, "spins": "parallel", "J_meV": -0.4}, {"pair": "Fe–Fe", "distance_Å": 6.22, "neighbours": 6, "spins": "33% opposed", "J_meV": {"from": -0.43, "to": -0.26}}, {"pair": "Fe–Fe", "distance_Å": 7.02, "neighbours": 4, "spins": "parallel", "J_meV": -1.0}, {"pair": "Fe–Fe", "distance_Å": 7.02, "neighbours": 2, "spins": "parallel", "J_meV": -0.6}]}, "ground_state": {"method": "r²SCAN+U", "program": "dft", "energy_above_hull_meV_per_atom": 25, "magnetic_order": "antiferromagnetic", "kind_of_order_is_decided_in_this_method": false}, "notes_on_the_results": {"notes": ["In this calculation it is an insulator. The moments on O3 (0.14 μB) and O4 (0.16 μB) count as induced, and not as spins. Induced moments are by Hirshfeld's partitioning.", "All of one atom's couplings add up to: Fe +108 meV. In such a sum each counts as positive where it favours this order. The model fades them out between 7 and 14 Å, and each sum is of the faded ones, though the chief couplings are given whole. Pairs that the crystal's symmetry relates have different couplings in this order, which no Heisenberg model on a rigid lattice would give. One cause may be that the order strains the cell, so that the pairs' lengths differ from those listed by up to 0.02 Å. The couplings are therefore averaged, and then add up to: Fe +71.7 meV. In the model, parallel spins lie 155 meV per spin above this order, with the structure held.", "Cooled in UppASD, the model ends in a spiral or canted state, 18 meV per spin below this order. That gain is 33.2% of the cooled state's energy. In that state the Fe–Fe pairs at 3.51 Å that are parallel in this order have a mean cosine of −0.50, and the Fe–Fe pairs at 3.51 Å that are opposed in this order have a mean cosine of −0.50. That is for the averaged couplings. With those that were calculated, a small turn lowers this order's energy.", "In a classical Monte Carlo (UppASD) the cooled state orders at 125 K, against 415 K in mean field. Since that state isn't the collinear order that was calculated, neither of its temperatures is given as a value. Couplings from small turns may not hold so far from the calculated order, so they suggest only that turning some spins would lower it. In one direction its order has next to no stiffness, since its layers or chains are hardly coupled or since couplings cancel, and a lone layer or chain of such spins never quite orders. So the Monte Carlo's figure is only an estimate: the temperature at which the order spreads across the finite sample that was simulated, or across one of its layers. Whether and where the real crystal orders would depend on its anisotropy and on quantum fluctuations, which are left out.", "The response is on a k-mesh of 45 points, with a smearing of 0.05 eV.", "For Cr, Mn, Fe and Ni, r²SCAN's couplings are usually too strong (judging by Alaei et al., arXiv:2504.15764). Classical spins order too low, which partly hides that in the temperature.", "The remaining notes are on the crystal's structure and ground state.", "The crystal lies 25 meV per atom above another structure of this formula, a measured one (COD 2101386) in space group Pnma.", "The magnetic order is undecided, since the lowest states are too close to rank with confidence.", "In rougher runs, whose k-points may differ, another magnetic order lies only 0.2 meV per Fe above the one that is given, and has a gap in r²SCAN+U that is about 0.4 eV narrower.", "A non-collinear magnetic order, of which none was calculated, is likely to be lower.", "In its magnetic order, a distortion shifts atoms by up to 0.03 Å, which is averaged out in the structure that is given."]}, "run_times": {"this_property": ["r²SCAN single point (60 atoms, 24 k-points, spin-polarised, light settings): 15 s on 16 vCPUs (AMD EPYC).", "r²SCAN single point with exchange couplings (60 atoms, 45 k-points, spin-polarised): 27 min on 60 vCPUs (Intel Xeon).", "UppASD, classical Heisenberg Monte Carlo temperature scan with the model's ground state (12 spins and 1,128 couplings per cell, supercells of some thousands of spins): 8.1 min on 2 vCPUs (AMD EPYC).", "Together these used 27 vCPU-hours."]}}